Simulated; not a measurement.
{"formula": "CsAg2Hg2F7", "space_group": "I4/mmm", "property": "electric field gradients and quadrupole couplings", "method": {"name": "r²SCAN", "program": "dft", "known_error": "These runs use's own PAW data, which differ from the ground state's."}, "notes": ["The gradients are for atoms at rest. Vzz is the tensor's principal value of largest size. A coupling is the size of eQVzz/h, for the isotope's tabulated quadrupole moment Q (Stone, IAEA, INDC(NDS)-0833, 2021). A site's number counts its element's sites in the structure's order.", "Spin–orbit coupling is left out, which can move the gradients at and beside Hg. In our tests it moved some heavy elements' by next to nothing, and Bi's in Bi₂Se₃ by over half.", "We haven't compared a gradient at Hg with measurement, so the known error doesn't cover it.", "The remaining notes are on the crystal's structure and ground state.", "r²SCAN puts Cu's and Ag's filled d levels too high, so such a compound's gap is typically 1 to 2 eV too narrow, and can close."], "caution": "Some of these results are doubtful; see the notes after them.", "structure": {"cell": {"a": 4.702, "c": 19.378}, "sites": [["Cs", "2a", 0, 0, 0], ["Ag", "4d", 0, 0.5, 0.25], ["Hg", "4e", 0, 0, 0.3848], ["F", "2b", 0, 0, 0.5], ["F", "4e", 0, 0, 0.2671], ["F", "8g", 0, 0.5, 0.1171]], "relaxed_in": "r²SCAN", "starting_structure": "a calculated one from the Alexandria database"}, "values": {"sites": {"Cs": {"Vzz_1e21_V_per_m2": -3.26, "asymmetry": 0.0, "isotope": "133Cs", "quadrupole_coupling_size_MHz": 0.27, "highest_NQR_line_MHz": 0.058}, "Ag": {"Vzz_1e21_V_per_m2": 2.71, "asymmetry": 0.0}, "Hg": {"Vzz_1e21_V_per_m2": -6.04, "asymmetry": 0.0, "Vzz_axis": "along c (towards a neighbouring F)", "isotope": "201Hg", "quadrupole_coupling_size_MHz": 56.5, "highest_NQR_line_MHz": 28.3}, "F1": {"Vzz_1e21_V_per_m2": 13.8, "asymmetry": 0.0}, "F2": {"Vzz_1e21_V_per_m2": 1.28, "asymmetry": 0.0}, "F3": {"Vzz_1e21_V_per_m2": 10.9, "asymmetry": 0.39}}}, "ground_state": {"method": "r²SCAN", "program": "dft", "energy_above_hull_meV_per_atom": 50, "magnetic_order": "none"}, "notes_on_the_results": {"notes": ["At Cs, Ag, F1, F2 and F3, a coarser mesh of k-points may change the gradient by up to a quarter, or by 0.04 × 10²¹ V/m² where it is small."]}, "run_times": {"this_property": ["r²SCAN single point with electric field gradients (12 atoms, 1,125 k-points): 67 s on 4 vCPUs (Intel Xeon).", "r²SCAN single point with electric field gradients on a coarser k-mesh as a check (12 atoms, 512 k-points): 56 s on 4 vCPUs (Intel Xeon).", "Together these used 8.2 vCPU-minutes."]}}